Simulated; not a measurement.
{"formula": "Sr3CaS4", "space_group": "P4/mmm", "property": "relaxed structure and formation energy", "method": {"name": "r²SCAN+rVV10", "program": "our DFT code"}, "notes": ["A learned potential took the relaxation's first steps, and DFT finished it. No distortion of lower symmetry was looked for, except any that an order of spins or orbitals brings, so the crystal may be unstable against one.", "The hull is built from a list of measured and predicted phases of these elements, in the same method. Most of those were relaxed by a learned potential and then loosely by DFT, which in a few left the potential's cell as it was.", "A label such as Sr1 counts that element's sites, in the structure's order.", "The formation energy is relative to fcc Sr (ferromagnetic in r²SCAN+rVV10, unlike the real metal; the moments lower that metal by about 8 meV per Sr atom), fcc Ca and orthorhombic S₈.", "The gap in r²SCAN+rVV10 is typically 20 to 30% too narrow, by our tests."], "values": {"formation_energy_eV_per_atom": -2.47, "energy_above_hull_meV_per_atom": 19, "cohesive_energy_eV_per_atom": 5.01, "band_gap_eV": 2.81, "gap_is_direct": true, "least_direct_gap_eV": 2.81, "density_g_per_cm3": 3.42, "volume_Å3_per_atom": 26.2, "magnetic_order": "none", "dimensions_of_bonding": 3, "is_polar": false, "nearest_neighbours_Å": {"Ca–S": 2.89, "Sr–S": 2.92}, "neighbours": {"Sr1": "6 S (4 at 2.97 and 2 at 3.04 Å) [SrS₆ octahedron]", "Sr2": "6 S (1 at 2.92, 4 at 2.97 and 1 at 3.01 Å) [SrS₆ octahedron]", "Ca": "6 S (2 at 2.89 and 4 at 2.97 Å) [CaS₆ octahedron]", "S1": "6 Sr (4 at 2.97 and 2 at 3.01 Å)", "S2": "2 Sr at 2.92 Å and 4 Ca at 2.97 Å", "S3": "1 Ca at 2.89 Å and 5 Sr (4 at 2.97 and 1 at 3.04 Å)"}, "lowest_mixture_of_other_formulas": [{"formula": "SrS", "space_group": "Fm-3m", "share_of_atoms": 0.75, "formation_energy_eV_per_atom": -2.489, "structure_is_from": "the Materials Project"}, {"formula": "CaS", "space_group": "Fm-3m", "share_of_atoms": 0.25, "formation_energy_eV_per_atom": -2.485, "structure_is_from": "the Materials Project"}], "energy_above_that_mixture_meV_per_atom": 19}, "structure": {"cell": {"a": 4.203, "c": 11.861}, "sites": [["Sr", "1a", 0, 0, 0], ["Sr", "2h", 0.5, 0.5, 0.2536], ["Ca", "1b", 0, 0, 0.5], ["S", "1c", 0.5, 0.5, 0], ["S", "1d", 0.5, 0.5, 0.5], ["S", "2g", 0, 0, 0.2566]], "relaxed_in": "r²SCAN+rVV10", "before_relaxation": {"source": "a calculated one from the Open Quantum Materials Database", "space_group": "P4/mmm", "cell": {"a": 4.227, "c": 11.925}, "sites": [["Sr", "1a", 0, 0, 0], ["Sr", "2h", 0.5, 0.5, 0.254], ["Ca", "1b", 0, 0, 0.5], ["S", "1c", 0.5, 0.5, 0], ["S", "1d", 0.5, 0.5, 0.5], ["S", "2g", 0, 0, 0.2568]]}}, "repeats": [{"of": "relaxation and ground state", "report": ["VASP relaxed Sr₃CaS₄ again in r²SCAN+rVV10, from our DFT code's structure but with its own starting spins, with VASP's own PAW files and energies of the elements. Our DFT code's values are in brackets.", "It has space group P4/mmm, with a = 4.203 Å (4.203 Å), c = 11.860 Å (11.861 Å), and no atom shifted by more than 0.001 Å within the cell.", "Formation energy: −2.471 eV per atom (−2.470).", "Volume: 26.19 Å³ per atom (26.20).", "Gap: 2.82 eV (2.81)."], "run_times": {"this_calculation": ["The learned potential PET-OMat, finite-difference Hessian to precondition DFT's relaxation (8 atoms): 11 s on 4 vCPUs (AMD EPYC)."]}}], "notes_on_the_results": {"notes": ["Through its 6 S, Sr1 shares edges with 12 Sr, and corners with 4 Sr (Sr–S–Sr 180°) and 2 Ca. Through its 6 S, Sr2 shares edges with 8 Sr and 4 Ca, and corners with 6 Sr (Sr–S–Sr 179 to 180°). Through its 6 S, Ca shares edges with 8 Sr and 4 Ca, and corners with 2 Sr and 4 Ca (Ca–S–Ca 180°).", "Another structure of this formula, one from the Materials Project in space group Cmmm, lies 4 meV per atom below the crystal, which counts as a tie, and has nearly the same volume.", "No moments survive from a start with parallel spins.", "The band gap is direct, at Γ."], "on_the_method": {"known_error": "On compounds with a large volume per atom in our tests, it missed measured formation enthalpies by 0.06 eV per atom and volumes by 1.7% on average. Its competing phases and elements may have used any of our builds. Put on one zero, their energies agreed within 0.13 meV per atom in nine of ten, but about one magnetic run in fifty ended in another state."}}, "run_times": {"relaxation_and_ground_state": ["The learned potential PET-MAD, first guess at the structure, which DFT may not use (8 atoms): 12 s on 4 vCPUs (Intel Xeon).", "Our DFT code, r²SCAN+rVV10 single point, 2 runs (8 atoms): 6 s (196 k-points) and 9 s (50 k-points, spin-polarised) on 4 vCPUs (AMD EPYC).", "Our DFT code, r²SCAN+rVV10 relaxation (8 atoms, 50 k-points, 5 steps): 11 s on 4 vCPUs (AMD EPYC).", "Our DFT code, r²SCAN+rVV10 single point with band energies, 3 runs (8 atoms, 50 k-points): from 5 s (bands at 10 k-points) to 8 s (bands at 5 k-points) on 4 vCPUs (AMD EPYC), summing to 20 s.", "Together these used 3.9 vCPU-minutes."]}}